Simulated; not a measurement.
{"formula": "Mg14NiVO16", "space_group": "Pmmm", "property": "effective masses", "method": {"name": "r²SCAN+U without spin–orbit coupling or phonons, as the bare bands' conductivity masses, averaged over each edge's carriers at 300 K", "program": "The DFT code and BoltzTraP2 26.3.1"}, "notes": ["A carrier's mass is the harmonic mean over directions.", "The distance to the next band is the least at one k-point, among the states within 0.1 eV of the edge.", "The moments are held in their order, which a real crystal may have lost at 300 K. Another order, even of nearly the same energy, can halve or double a heavy mass.", "Values are capped at 50 mₑ. A heavier mass is only rough, and the interpolation's noise can make it far too light.", "The calculated cell is nearly 32 copies of a smaller one. That folds the bands, so the next band can be the same one, brought from another wavevector.", "These masses can depend strongly on the U, and with the same U two codes differed by a quarter in one of our tests. Real carriers in such a crystal may hop as small polarons, which are left out.", "The remaining notes are on the crystal's structure and ground state.", "In our tests on oxides, the gap in r²SCAN with a U missed measured ones by 0.5 eV on average, and was about as often too wide as too narrow.", "r²SCAN+U can choose the wrong magnetic order, or give one to a crystal that really has none."], "caution": "Some of these results are doubtful; see the notes after them.", "structure": {"cell": {"a": 4.214, "b": 8.422, "c": 8.425}, "sites": [["Mg", "1a", 0, 0, 0], ["Mg", "1c", 0, 0, 0.5], ["Mg", "2o", 0.5, 0.2511, 0], ["Mg", "2p", 0.5, 0.2493, 0.5], ["Mg", "2s", 0.5, 0, 0.2498], ["Mg", "2t", 0.5, 0.5, 0.2481], ["Mg", "4u", 0, 0.2502, 0.249], ["Ni", "1e", 0, 0.5, 0], ["V", "1g", 0, 0.5, 0.5], ["O", "1b", 0.5, 0, 0], ["O", "1d", 0.5, 0, 0.5], ["O", "1f", 0.5, 0.5, 0], ["O", "1h", 0.5, 0.5, 0.5], ["O", "2m", 0, 0.2486, 0], ["O", "2n", 0, 0.2452, 0.5], ["O", "2q", 0, 0, 0.2492], ["O", "2r", 0, 0.5, 0.2459], ["O", "4v", 0.5, 0.2507, 0.2499]], "relaxed_in": "r²SCAN+U (U = 2.4 eV on Ni and 1 eV on V)", "starting_structure": "a calculated one from the Materials Project"}, "values": {"electron_mass_mₑ": 22, "electron_masses_by_direction_mₑ": {"along c": 8.0, "along a": "over 50", "along b": "over 50"}, "electron_density_of_states_mass_mₑ": 16, "effective_density_of_conduction_states_at_300_K_per_cm3": 1.6e+21, "distance_to_the_next_conduction_band_of_its_spin_eV": 0.03, "hole_mass_mₑ": 46, "hole_masses_by_direction_mₑ": {"along a": 37, "along c": 37, "along b": "over 50"}, "hole_density_of_states_mass_mₑ": 20, "effective_density_of_valence_states_at_300_K_per_cm3": 2.3e+21, "distance_to_the_next_valence_band_of_its_spin_eV": 0.0}, "ground_state": {"method": "r²SCAN+U", "program": "dft", "energy_above_hull_meV_per_atom": 32, "magnetic_order": "antiferromagnetic"}, "notes_on_the_results": {"notes": ["Electrons: 7.98 mₑ along c, 210 along a and 230 along b, with a harmonic mean of 22.3. Their density-of-states mass, with all bands and valleys, is 15.9 mₑ. At the edge's own wavevector, the next band of its spin lies 0.03 eV higher. Among the states within 0.1 eV of the edge, that vertical distance is no smaller.", "Holes: 37.1 mₑ along a, 37.2 along c and 88 along b, with a harmonic mean of 46.0. Their density-of-states mass, with all bands and valleys, is 20.4 mₑ. At the edge's own wavevector, the next band of its spin lies 0.02 eV lower. Among the states within 0.1 eV of the edge, that vertical distance falls to zero.", "The gap of these bands, 1.67 eV, is well under HSE06's, 2.81, but HSE06 can overstate the gaps of such compounds, so either may be the nearer.", "The remaining notes are on the crystal's structure and ground state.", "The lowest calculated mixture of competing phases rests on the fitted energy of Ni, with which that metal's compounds are usually off by 0.1 eV for each of its atoms, and seldom by over 0.3. Alloys and other metal-rich compounds of Ni are left out in r²SCAN+U, and one of them might lower the mixture."], "on_the_method": {"known_error": "We have no test on magnets or on bands as narrow as its electrons' and holes', whose masses depend strongly on the functional and the U, and whose real carriers often hop as small polarons."}}, "run_times": {"this_property": ["r²SCAN+U single point with band energies, 5 runs (64 atoms, 90 k-points, spin-polarised): from 49 s (bands at 1 k-point) to 14 min (bands at 320 k-points) on 16 vCPUs (Intel Xeon), summing to 35 min.", "BoltzTraP2, band interpolation and Boltzmann transport (64 atoms, 10 bands, 129 irreducible k-points): 4 s on 4 vCPUs (AMD EPYC).", "Together these used 9.4 vCPU-hours."]}}